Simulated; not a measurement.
{"formula": "Ti3Pd2Cu", "space_group": "Cmmm", "property": "altermagnetism and spin splitting", "method": {"name": "r²SCAN", "program": "dft", "known_error": "Its classing of a given order agreed with a second analysis for all 137 antiferromagnets in our tests, so it is as sure as the calculated order and structure."}, "notes": ["The remaining notes are on the crystal's structure and ground state.", "r²SCAN can give a metal moments that are too large, or that the real one lacks, and can choose the wrong order."], "structure": {"cell": {"a": 3.923, "b": 11.841, "c": 3.876}, "sites": [["Ti", "2a", 0, 0, 0], ["Ti", "4i", 0, 0.336, 0], ["Pd", "4j", 0, 0.1638, 0.5], ["Cu", "2c", 0.5, 0, 0.5]], "relaxed_in": "r²SCAN", "starting_structure": "a calculated one from the Alexandria database"}, "values": {"is_altermagnet": false, "largest_spin_moment_within_a_sphere_μB": 0.65}, "ground_state": {"method": "r²SCAN", "program": "dft", "energy_above_hull_meV_per_atom": 66, "magnetic_order": "antiferromagnetic"}, "notes_on_the_results": {"notes": ["In the calculated order, spins are parallel out to 2.83 Å, and opposed in all of the Ti1–Ti1 pairs at 3.88 Å and in 2/3 of the Ti2–Ti2 pairs at 3.88 Å. An element's sites are numbered as they come in the structure. The real crystal's pattern can be another.", "It isn't an altermagnet, since a translation takes one spin's atoms to the other's, which makes the two spins' bands the same at every k-point. None of the orders that were searched is one."]}}